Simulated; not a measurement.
{"formula": "PdGa12Al6", "space_group": "R-3", "property": "relaxed structure and formation energy", "method": {"name": "r²SCAN", "program": "dft", "known_error": "On alloys and other crystals with few anions or none in our tests, it missed measured formation enthalpies by 0.05 eV per atom and volumes by 1.5% on average. Its competing phases and elements may have used any of our builds. Put on one zero, their energies agreed within 0.13 meV per atom in nine of ten, but about one magnetic run in fifty ended in another state."}, "notes": ["The hull is built from a list of measured and predicted phases of these elements, in the same method. Most of those were relaxed by a learned potential and then loosely by DFT, which in a few left the potential's cell as it was.", "In our tests the cohesive energies of 22 transition metals missed by 0.4 eV per atom on average, and a compound carries its elements' errors in proportion.", "The states at the Fermi level are averaged over about 0.1 eV.", "A label such as Ga1 counts that element's sites, in the structure's order.", "The formation energy is relative to fcc Pd (ferromagnetic in r²SCAN, unlike the real metal; the moments lower that metal by about 10 meV per Pd atom), α-Ga and fcc Al.", "Our list of phases has no other structure of this formula, so none was compared."], "values": {"formation_energy_eV_per_atom": 0.022, "energy_above_hull_meV_per_atom": 137, "cohesive_energy_eV_per_atom": 3.12, "band_gap_eV": 0.0, "states_at_fermi_level_per_eV_per_atom": 0.33, "unenhanced_sommerfeld_coefficient_mJ_per_K2_per_mol_of_atoms": 0.77, "density_g_per_cm3": 5.3, "volume_Å3_per_atom": 18.24, "magnetic_order": "none", "dimensions_of_bonding": 3, "is_polar": false, "nearest_neighbours_Å": {"Pd–Ga": 2.57, "Ga–Al": 2.63}, "neighbours": {"Pd": "6 Ga at 2.57 Å", "Ga1": "1 Pd at 2.57 Å, 3 Al (1 at 2.64, 1 at 2.69 and 1 at 3.19 Å) and 5 Ga at 2.69 to 3.00 Å", "Ga2": "4 Al at 2.63 to 2.79 Å and 5 Ga at 2.69 to 3.02 Å", "Al": "7 Ga (6 at 2.63 to 2.79 and 1 at 3.19 Å) and 2 Al at 2.82 Å"}, "shortest_distances_of_other_pairs_Å": {"Pd–Al": 3.58}, "lowest_mixture_of_other_formulas": [{"formula": "Ga", "share_of_atoms": 0.579}, {"formula": "PdGaAl4", "space_group": "I4_1/amd", "share_of_atoms": 0.316, "formation_energy_eV_per_atom": -0.366, "structure_is_from": "Alexandria"}, {"formula": "Al", "share_of_atoms": 0.105}], "energy_above_that_mixture_meV_per_atom": 137}, "structure": {"cell": {"a": 10.777, "c": 10.334}, "sites": [["Pd", "3a", 0, 0, 0], ["Ga", "18f", 0.0543, 0.2527, 0.9343], ["Ga", "18f", 0.056, 0.2625, 0.4386], ["Al", "18f", 0.0347, 0.1655, 0.6921]], "relaxed_in": "r²SCAN", "before_relaxation": {"source": "a calculated one from the Alexandria database", "space_group": "R-3", "cell": {"a": 10.937, "c": 10.369}, "sites": [["Pd", "3a", 0, 0, 0], ["Ga", "18f", 0.0567, 0.2555, 0.939], ["Ga", "18f", 0.0611, 0.264, 0.4415], ["Al", "18f", 0.0349, 0.1619, 0.6967]]}}, "notes_on_the_results": {"notes": ["DFT reaches this structure both by itself and after a learned potential has taken the relaxation's first steps. No distortion of lower symmetry was looked for, except any that an order of spins or orbitals brings, so the crystal may be unstable against one.", "No moments survive from a start with parallel spins."]}, "run_times": {"relaxation_and_ground_state": ["The learned potential PET-MAD, first guess at the structure, which DFT may not use (19 atoms): 10 s on 4 vCPUs (Intel Xeon).", "r²SCAN single point, 2 runs (19 atoms): 22 s (100 k-points, light settings) and 26 s (28 k-points, spin-polarised) on 4 vCPUs (Intel Xeon).", "r²SCAN single point, 3 runs (19 atoms): from 8 s (54 k-points, spin-polarised) to 11 s (275 k-points) on 16 vCPUs (Intel Xeon), summing to 28 s.", "r²SCAN relaxation, 2 runs (19 atoms): 9 s (128 k-points, 7 steps) and 12 s (54 k-points, 5 steps) on 16 vCPUs.", "r²SCAN single point with band energies (19 atoms, 162 k-points, bands at 136 k-points): 11 s on 16 vCPUs (AMD EPYC).", "Together these used 20 vCPU-minutes."]}}